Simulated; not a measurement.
{"series": "A molecule breaks one of a surface atom's bonds (the proton's relay: none; the surface: Si(100)-(2×1), with one H on each dimer atom; the site: 1; the bond: to *Si (a back bond); the atom's end groups: Br₃; the atom's bonds to the solid: 1; the earlier steps: 2 × HBr)", "what_changes": "the etchant", "about": "These values are gathered from the members' own records, and the series may have further members that aren't given here. A pair of members is compared in the methods that have both. The methods disagree on it if two put it in opposite orders, each by more than any stated margin, and it's otherwise too close to tell if one is within that margin. Signs are counted likewise. A percentage is null where the mean size is within the margin. Agreement between methods doesn't show that they're right.", "quantities": [{"quantity": "the adsorption energy, in eV", "methods_and_checks": [{"for": ["Br₂"], "about": "Plane-wave PAW DFT on slabs in VASP 6.6.1, with no zero-point terms. A learned potential proposed the structures, r²SCAN+rVV10 converged them, and any other method is a single point on those. Where 17 saddles from the same search were set against experiments, mostly for small molecules on silicon and metals, r²SCAN+rVV10's energy from the gas was off by 0.38 eV on average (70% of their mean size), and too low in 16. Against seven measured activation energies of eliminations from silanes, halodisilanes and germanes in the gas, r²SCAN+rVV10 with zero-point terms was off by 0.18 eV on average (8%), and missed our mark on the changes between like reactions (0.28 eV off, or about 100% of their mean size). On those molecules ωB97M-V (7%) and CCSD(T) (5%) met our marks. The highest step of one atom's removal didn't predict the measured activation energies of eight whole etches of Si and SiO₂, and missed our mark. Three of those, all by halogens or their atoms, had a stage for which no path to a stable product was found, and the other five were off by 0.8 eV on average (about 80%). These checks, and any counts of repeated searches, are from calculations in our DFT code, another code. The quickest 26 of 28 steps that were searched afresh in both codes had the same sort of outcome, though in one a search found only a part of the path. Their r²SCAN+rVV10 barriers and other energies differed by a mean 0.018 eV (under 2%), and by at most 0.05 eV but for two reaction energies (0.13 and 0.28 eV), whose searches probably found different products. The other 2 weren't compared. RPBE has no dispersion term, so can put a state that dispersion binds, as it does a large adsorbed molecule, far too high. The methods' agreement is therefore also counted without it."}, {"for": ["HBr"], "about": "Plane-wave PAW DFT on slabs in VASP 6.6.1, with no zero-point terms. A learned potential proposed the structures, r²SCAN+rVV10 converged them, and any other method is a single point on those. Where 17 saddles from the same search were set against experiments, mostly for small molecules on silicon and metals, r²SCAN+rVV10's energy from the gas was off by 0.38 eV on average (70% of their mean size), and too low in 16. Against seven measured activation energies of eliminations from silanes, halodisilanes and germanes in the gas, r²SCAN+rVV10 with zero-point terms was off by 0.18 eV on average (8%), and missed our mark on the changes between like reactions (0.28 eV off, or about 100% of their mean size). On those molecules ωB97M-V (7%) and CCSD(T) (5%) met our marks. The highest step of one atom's removal didn't predict the measured activation energies of eight whole etches of Si and SiO₂, and missed our mark. Three of those, all by halogens or their atoms, had a stage for which no path to a stable product was found, and the other five were off by 0.8 eV on average (about 80%). These checks, and any counts of repeated searches, are from calculations in our DFT code, another code. The quickest 26 of 28 steps that were searched afresh in both codes had the same sort of outcome, though in one a search found only a part of the path. Their r²SCAN+rVV10 barriers and other energies differed by a mean 0.018 eV (under 2%), and by at most 0.05 eV but for two reaction energies (0.13 and 0.28 eV), whose searches probably found different products. The other 2 weren't compared. RPBE has no dispersion term, so can put a state that dispersion binds, as it does a large adsorbed molecule, far too high. The methods' agreement is therefore also counted without it. A value “on a cluster” is a hybrid's on the slab, corrected to the named method on a cluster that is cut from it, and so isn't independent of that hybrid's."}], "members": [{"member": "Br₂", "note": "Its own record lists a doubt. A search for the etchant's first reaction there has a record of its own. Earlier steps left its group in a pit, and the value includes the relief of any strain there.", "r²SCAN+rVV10": -0.35, "HSE06-D3(BJ)": -0.4, "rev-vdW-DF2": -0.38, "RPBE": 0.12}, {"member": "HBr", "note": "Its own record lists a doubt. Earlier steps left its group in a pit, and the value includes the relief of any strain there.", "r²SCAN+rVV10": -0.22, "HSE06-D3(BJ)": -0.27, "rev-vdW-DF2": -0.22, "RPBE": 0.07, "ωB97M-V on a cluster": -0.23}], "agreement": {"margin": 0.03, "all methods but RPBE and ωB97M-V on a cluster": {"on_each_member's_sign": {"agree": 2, "disagree": 0}, "on_each_pair's_order": {"agree": 1, "disagree": 0}}, "all methods": {"on_each_member's_sign": {"agree": 0, "disagree": 2}, "on_each_pair's_order": {"agree": 0, "disagree": 1}}, "HSE06-D3(BJ) against r²SCAN+rVV10": {"on_each_member's_sign": {"agree": 2, "disagree": 0}, "on_each_pair's_order": {"agree": 1, "disagree": 0}, "mean_difference": -0.05, "mean_absolute_difference_as_percent_of_the_mean_size": 17.5, "mean_absolute_difference_in_changes_between_members_as_percent_of_their_mean_size": 0.0}, "rev-vdW-DF2 against r²SCAN+rVV10": {"on_each_member's_sign": {"agree": 2, "disagree": 0}, "on_each_pair's_order": {"agree": 1, "disagree": 0}, "mean_difference": -0.015, "mean_absolute_difference_as_percent_of_the_mean_size": 5.3, "mean_absolute_difference_in_changes_between_members_as_percent_of_their_mean_size": 23.1}, "RPBE against r²SCAN+rVV10": {"on_each_member's_sign": {"agree": 0, "disagree": 2}, "on_each_pair's_order": {"agree": 0, "disagree": 1}, "mean_difference": 0.38, "mean_absolute_difference_as_percent_of_the_mean_size": 133.3, "mean_absolute_difference_in_changes_between_members_as_percent_of_their_mean_size": 138.5}}}, {"quantity": "the reaction energy, in eV", "methods_and_checks": [{"for": ["Br₂"], "about": "Plane-wave PAW DFT on slabs in VASP 6.6.1, with no zero-point terms. A learned potential proposed the structures, r²SCAN+rVV10 converged them, and any other method is a single point on those. Where 17 saddles from the same search were set against experiments, mostly for small molecules on silicon and metals, r²SCAN+rVV10's energy from the gas was off by 0.38 eV on average (70% of their mean size), and too low in 16. Against seven measured activation energies of eliminations from silanes, halodisilanes and germanes in the gas, r²SCAN+rVV10 with zero-point terms was off by 0.18 eV on average (8%), and missed our mark on the changes between like reactions (0.28 eV off, or about 100% of their mean size). On those molecules ωB97M-V (7%) and CCSD(T) (5%) met our marks. The highest step of one atom's removal didn't predict the measured activation energies of eight whole etches of Si and SiO₂, and missed our mark. Three of those, all by halogens or their atoms, had a stage for which no path to a stable product was found, and the other five were off by 0.8 eV on average (about 80%). These checks, and any counts of repeated searches, are from calculations in our DFT code, another code. The quickest 26 of 28 steps that were searched afresh in both codes had the same sort of outcome, though in one a search found only a part of the path. Their r²SCAN+rVV10 barriers and other energies differed by a mean 0.018 eV (under 2%), and by at most 0.05 eV but for two reaction energies (0.13 and 0.28 eV), whose searches probably found different products. The other 2 weren't compared. RPBE has no dispersion term, so can put a state that dispersion binds, as it does a large adsorbed molecule, far too high. The methods' agreement is therefore also counted without it."}, {"for": ["HBr"], "about": "Plane-wave PAW DFT on slabs in VASP 6.6.1, with no zero-point terms. A learned potential proposed the structures, r²SCAN+rVV10 converged them, and any other method is a single point on those. Where 17 saddles from the same search were set against experiments, mostly for small molecules on silicon and metals, r²SCAN+rVV10's energy from the gas was off by 0.38 eV on average (70% of their mean size), and too low in 16. Against seven measured activation energies of eliminations from silanes, halodisilanes and germanes in the gas, r²SCAN+rVV10 with zero-point terms was off by 0.18 eV on average (8%), and missed our mark on the changes between like reactions (0.28 eV off, or about 100% of their mean size). On those molecules ωB97M-V (7%) and CCSD(T) (5%) met our marks. The highest step of one atom's removal didn't predict the measured activation energies of eight whole etches of Si and SiO₂, and missed our mark. Three of those, all by halogens or their atoms, had a stage for which no path to a stable product was found, and the other five were off by 0.8 eV on average (about 80%). These checks, and any counts of repeated searches, are from calculations in our DFT code, another code. The quickest 26 of 28 steps that were searched afresh in both codes had the same sort of outcome, though in one a search found only a part of the path. Their r²SCAN+rVV10 barriers and other energies differed by a mean 0.018 eV (under 2%), and by at most 0.05 eV but for two reaction energies (0.13 and 0.28 eV), whose searches probably found different products. The other 2 weren't compared. RPBE has no dispersion term, so can put a state that dispersion binds, as it does a large adsorbed molecule, far too high. The methods' agreement is therefore also counted without it. A value “on a cluster” is a hybrid's on the slab, corrected to the named method on a cluster that is cut from it, and so isn't independent of that hybrid's."}], "members": [{"member": "Br₂", "note": "Its own record lists a doubt. A search for the etchant's first reaction there has a record of its own. Earlier steps left its group in a pit, and the value includes the relief of any strain there.", "r²SCAN+rVV10": -2.5, "HSE06-D3(BJ)": -2.17, "rev-vdW-DF2": -2.17, "RPBE": -2.96}, {"member": "HBr", "note": "Its own record lists a doubt. Earlier steps left its group in a pit, and the value includes the relief of any strain there.", "r²SCAN+rVV10": -0.91, "HSE06-D3(BJ)": -0.53, "rev-vdW-DF2": -0.7, "RPBE": -1.82, "ωB97M-V on a cluster": -0.7}], "agreement": {"margin": 0.03, "all methods but RPBE and ωB97M-V on a cluster": {"on_each_member's_sign": {"agree": 2, "disagree": 0}, "on_each_pair's_order": {"agree": 1, "disagree": 0}}, "all methods": {"on_each_member's_sign": {"agree": 2, "disagree": 0}, "on_each_pair's_order": {"agree": 1, "disagree": 0}}, "HSE06-D3(BJ) against r²SCAN+rVV10": {"on_each_member's_sign": {"agree": 2, "disagree": 0}, "on_each_pair's_order": {"agree": 1, "disagree": 0}, "mean_difference": 0.355, "mean_absolute_difference_as_percent_of_the_mean_size": 20.8, "mean_absolute_difference_in_changes_between_members_as_percent_of_their_mean_size": 3.1}, "rev-vdW-DF2 against r²SCAN+rVV10": {"on_each_member's_sign": {"agree": 2, "disagree": 0}, "on_each_pair's_order": {"agree": 1, "disagree": 0}, "mean_difference": 0.27, "mean_absolute_difference_as_percent_of_the_mean_size": 15.8, "mean_absolute_difference_in_changes_between_members_as_percent_of_their_mean_size": 7.5}, "RPBE against r²SCAN+rVV10": {"on_each_member's_sign": {"agree": 2, "disagree": 0}, "on_each_pair's_order": {"agree": 1, "disagree": 0}, "mean_difference": -0.685, "mean_absolute_difference_as_percent_of_the_mean_size": 40.2, "mean_absolute_difference_in_changes_between_members_as_percent_of_their_mean_size": 28.3}}}]}